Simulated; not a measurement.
{"formula": "CsNaO", "space_group": "P4/nmm", "property": "relaxed structure and formation energy", "method": {"name": "r²SCAN+rVV10", "program": "dft", "known_error": "On layered crystals in our tests, it missed measured formation enthalpies by 0.08 eV per atom and volumes by 1.9% on average. Its competing phases and elements may have used any of our builds. Put on one zero, their energies agreed within 0.13 meV per atom in nine of ten, but about one magnetic run in fifty ended in another state."}, "notes": ["The hull is built from a list of measured and predicted phases of these elements, in the same method. Most of those were relaxed by a learned potential and then loosely by DFT, which in a few left the potential's cell as it was.", "The formation energy is relative to bcc Cs, bcc Na and O₂ molecules.", "Our list of phases has no other structure of this formula, so none was compared.", "The gap in r²SCAN+rVV10 is typically 20 to 30% too narrow, by our tests."], "values": {"formation_energy_eV_per_atom": -1.289, "energy_above_hull_meV_per_atom": 0, "cohesive_energy_eV_per_atom": 2.88, "band_gap_eV": 2.83, "gap_is_direct": true, "least_direct_gap_eV": 2.83, "density_g_per_cm3": 4.65, "volume_Å3_per_atom": 20.45, "magnetic_order": "none", "dimensions_of_bonding": 2, "is_polar": false, "nearest_neighbours_Å": {"Na–O": 2.35, "Cs–O": 3.06}, "neighbours": {"Cs": "4 O at 3.06 Å [CsO₄, all to one side, with angles of 79 and 129°; 1 more O at 3.91 Å]", "Na": "4 O at 2.35 Å [NaO₄ tetrahedron]", "O": "4 Na at 2.35 Å and 4 Cs at 3.06 Å [ONa₄Cs₄ square antiprism]"}, "shortest_distances_of_other_pairs_Å": {"Na–Na": 2.76, "Cs–Na": 3.26, "Cs–Cs": 3.91}, "lowest_mixture_of_other_formulas": [{"formula": "Cs2O", "space_group": "R-3m", "share_of_atoms": 0.5, "formation_energy_eV_per_atom": -1.195, "structure_is_from": "the Materials Project"}, {"formula": "Na2O", "space_group": "Fm-3m", "share_of_atoms": 0.5, "formation_energy_eV_per_atom": -1.383, "structure_is_from": "the Materials Project"}], "energy_above_that_mixture_meV_per_atom": -1}, "structure": {"origin_choice": 2, "cell": {"a": 3.909, "c": 8.031}, "sites": [["Cs", "2c", 0.25, 0.25, 0.325], ["Na", "2a", 0.75, 0.25, 0], ["O", "2c", 0.25, 0.25, 0.8382]], "relaxed_in": "r²SCAN+rVV10", "before_relaxation": {"source": "a calculated one, made by putting other elements into a structure from the Materials Project or the Crystallography Open Database and relaxing it with the learned potential PET-OMat", "space_group": "P4/nmm", "origin_choice": 2, "cell": {"a": 3.949, "c": 8.8}, "sites": [["Cs", "2c", 0.25, 0.25, 0.3107], ["Na", "2a", 0.75, 0.25, 0], ["O", "2c", 0.25, 0.25, 0.8467]]}}, "notes_on_the_results": {"notes": ["DFT reaches this structure both by itself and after a learned potential has taken the relaxation's first steps. No distortion of lower symmetry was looked for, except any that an order of spins or orbitals brings, so the crystal may be unstable against one.", "Through its 4 O, Na shares edges with 4 Na, and corners with 4 Na (Na–O–Na 113°). That count leaves out Cs.", "The strongest bonds, judged by their lengths, form layers, and the shortest contact between those is Cs–Cs at 3.94 Å.", "The relaxed crystal is itself among the listed phases, one built by analogy.", "No moments survive from a start with parallel spins.", "The band gap is direct, at Γ."]}, "run_times": {"relaxation_and_ground_state": ["r²SCAN+rVV10 single point, 3 runs (6 atoms): from 5 s to 10 s (both of those: 64 k-points, spin-polarised) on 4 vCPUs (Intel Xeon), summing to 22 s.", "r²SCAN+rVV10 relaxation, 3 runs (6 atoms): from 5 s (75 k-points, 2 steps) to 7 s (75 k-points, 7 steps) on 4 vCPUs (Intel Xeon), summing to 18 s.", "r²SCAN+rVV10 single point with band energies, 3 runs (6 atoms, 64 k-points): from 4 s (bands at 11 k-points) to 7 s (bands at 14 k-points) on 4 vCPUs (Intel Xeon), summing to 17 s.", "Together these used 3.8 vCPU-minutes."]}}